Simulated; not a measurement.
{"formula": "CaZnO2", "space_group": "Pna2_1", "property": "dielectric response", "method": {"name": "r²SCAN perturbation theory, at 0 K", "program": "dft", "known_error": "In our tests against measurements, in r²SCAN, electronic permittivities of main-group and closed-shell compounds were typically 4% too high (65 crystals), and static ones under 20 were 4% off (85, mostly measured at room temperature)."}, "notes": ["The indices and the reflectance, at normal incidence, hold well below the gap and above the vibrations, and the polarisability is by Clausius and Mossotti's relation. A single permittivity is a mean over directions, and the single index and the reflectance follow from the mean electronic permittivity. The principal indices are listed lowest first, and the birefringence is their spread.", "Tensors have x along a and y in the plane of a and b, and a Born tensor is that of the atom at its site's listed position, with a row for each direction of the field. An element's sites are numbered in the structure's order.", "The listed frequencies are harmonic, at Γ and transverse, with each degenerate set given once. Stability away from Γ wasn't calculated.", "The static permittivity is for a cell that keeps its shape, so it leaves out any part from a piezoelectric strain.", "The remaining notes are on the crystal's structure and ground state.", "The gap in r²SCAN is typically 20 to 30% too narrow, by our tests."], "caution": "The crystal's structure or ground state is in some doubt; see the notes after the results.", "values": {"static_permittivity": 8.82, "electronic_permittivity": 3.54, "ionic_permittivity": 5.28, "refractive_index": 1.88, "principal_refractive_indices": [1.871, 1.873, 1.903], "birefringence": 0.031, "reflectance_below_the_gap": 0.094, "electronic_polarisability_Å3_per_formula_unit": 6.19, "static_permittivity_tensor": [[8.1, 0, 0], [0, 7.23, 0], [0, 0, 11.1]], "electronic_permittivity_tensor": [[3.62, 0, 0], [0, 3.5, 0], [0, 0, 3.51]], "born_charges_e": [{"site": "Ca", "mean": 2.25, "tensor": [[2.23, 0.03, -0.03], [-0.08, 2.23, -0.05], [-0.05, -0.07, 2.28]]}, {"site": "Zn", "mean": 1.97, "tensor": [[2.04, -0.15, -0.02], [0.04, 1.95, -0.04], [0.01, 0.09, 1.91]]}, {"site": "O1", "mean": -2.1, "tensor": [[-1.98, -0.01, 0.03], [-0.1, -2.14, 0.08], [0.06, 0.13, -2.19]]}, {"site": "O2", "mean": -2.11, "tensor": [[-2.3, 0.03, -0.01], [0.14, -2.04, -0.06], [-0.02, -0.11, -2.0]]}], "infrared_active_frequencies_cm-1": [80, 112, 123, 130, 144, 167, 180, 189, 190, 214, 220, 242, 260, 272, 289, 290, 314, 315, 372, 386, 400, 405, 415, 427, 429, 443, 445, 458, 468, 477, 520, 553, 563], "permittivity_that_each_adds": [0.02, 0.0, 0.02, 0.0, 0.0, 0.0, 0.01, 0.27, 0.07, 0.0, 0.01, 0.0, 0.33, 0.01, 1.65, 0.02, 0.03, 0.0, 0.16, 0.98, 0.84, 0.09, 0.35, 0.12, 0.0, 0.01, 0.07, 0.05, 0.0, 0.1, 0.01, 0.04, 0.0], "other_optical_frequencies_cm-1": [113, 138, 143, 190, 236, 260, 300, 374, 418, 458, 493, 549], "highest_polar_longitudinal_frequency_cm-1": 614}, "structure": {"cell": {"a": 6.136, "b": 7.158, "c": 5.151}, "sites": [["Ca", "4a", 0.1047, 0.1218, 0], ["Zn", "4a", 0.0729, 0.6293, 0.019], ["O", "4a", 0.047, 0.6073, 0.4016], ["O", "4a", 0.1031, 0.1405, 0.4508]], "relaxed_in": "r²SCAN", "starting_structure": "a calculated one from the Alexandria database"}, "ground_state": {"method": "r²SCAN", "program": "dft", "energy_above_hull_meV_per_atom": 91, "magnetic_order": "none"}, "notes_on_the_results": {"notes": ["Of the 5.28 that the ions add to the mean permittivity, 1.65 comes from the vibration at 289 cm⁻¹ (kinetic energy 67% O, 17% Zn and 16% Ca), 0.98 from that at 386 cm⁻¹ (75% O and 20% Ca) and 0.84 from that at 400 cm⁻¹ (78% O and 16% Ca). The lowest vibration that adds 0.1 or more is at 189 cm⁻¹ (61% Ca and 35% Zn), and adds 0.27. The polar vibrations' mean frequency, weighted by what each adds and taken over inverse squares, is 316 cm⁻¹. That leaves out those under 189 cm⁻¹, which together add only 0.05.", "The lowest optical vibration's kinetic energy is 49% Zn, 29% Ca and 22% O, and the highest one's 93% O.", "The remaining notes are on the crystal's structure and ground state.", "Another structure of this formula, one built by analogy with a form of SrZnO₂, in space group Pnma, lies 57 meV per atom below the crystal."]}, "run_times": {"this_property": ["r²SCAN DFPT Γ-point phonons, permittivity and Born charges with their ground state (16 atoms, 72 k-points, further k-points of its own for the field's response): 51 s on 16 vCPUs (AMD EPYC)."]}}